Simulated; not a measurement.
{"formula": "Mg2Co3Si", "space_group": "R-3m", "property": "magnetic moments under pressure", "method": {"name": "r²SCAN, from cells of slightly less and more volume with the shape and atoms relaxed, at 0 K", "program": "dft", "known_error": "In our tests of r²SCAN on three strongly magnetic metals, the net moment's fall with pressure was within 12% of the measured one in two of them, but three times too small in YFe₂, and in 29 crystals whose d ln m/d ln V was 1 or more, another meta-GGA found no magnetic order in half, and typically differed by a factor of two in the rest."}, "notes": ["The remaining notes are on the crystal's structure and ground state.", "r²SCAN can give a metal moments that are too large, or that the real one lacks, and can choose the wrong order."], "caution": "The crystal's structure or ground state is in some doubt; see the notes after the results.", "values": {"log_moment_slope_with_log_volume": 0.88, "hydrostatic_bulk_modulus_GPa": 128}, "structure": {"cell": {"a": 4.882, "c": 11.549}, "sites": [["Mg", "6c", 0, 0, 0.3775], ["Co", "9d", 0.5, 0, 0.5], ["Si", "3a", 0, 0, 0]], "relaxed_in": "r²SCAN", "starting_structure": "a calculated one, made by putting other elements into a structure from the Materials Project or the Crystallography Open Database and relaxing it with the learned potential PET-OMat"}, "ground_state": {"method": "r²SCAN", "program": "dft", "energy_above_hull_meV_per_atom": 0, "magnetic_order": "antiferromagnetic", "kind_of_order_is_decided_in_this_method": false}, "notes_on_the_results": {"notes": ["With 2% less and more volume (steps of 0.02 in ln V), and the shape and atoms relaxed, in the same magnetic order, the pressure changes by +2.69 and −2.45 GPa, which is a bulk modulus of 128 GPa. Each 1% of volume changes a by 0.32% and c by 0.35%.", "The integral of the spin density's size, which is 0.89 μB per atom, changes by −1.78% when squeezed and by +1.74% when stretched, so d ln m/d ln V is 0.88.", "The remaining notes are on the crystal's structure and ground state.", "The magnetic order is undecided, since the lowest states are too close to rank with confidence."]}, "run_times": {"this_property": ["r²SCAN relaxation in a fixed cell, 5 runs (12 atoms, 675 k-points, spin-polarised): from 13 s to 23 s (both of those: 1 step) on 16 vCPUs (AMD EPYC), summing to 90 s."]}}